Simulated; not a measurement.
{"material": "amorphous SiO₂/largely crystalline HfO₂ with an oxide layer of 50% Dy and 50% Pa", "family": "dipole layers between amorphous silica and largely crystalline hafnia", "design": {"dopant": "Dy", "codopant": "Pa", "share": 50}, "added_cations_1e14_per_cm2": {"Dy": 3.63, "Pa": 3.63}, "method": "Learned potentials made this structure. NEP89 quenched the two films, and PET-MAD relaxed them, and then, with every mass set to 25 u, melted the middle of the stack at 5000 K, held it at 3200 K for 4.5 ps, cooled it to 1400 K in 9 ps and then to 100 K, and relaxed it. r²SCAN in our DFT code at 500 eV (PAW, Γ point, dipole correction) then relaxed it for up to 12 steps, towards 0.12 eV/Å. Atoms tagged 0 stayed where the potentials put them, and those tagged 2 moved as one body. The undoped stacks' and crystalline oxides' values were calculated beforehand in our DFT code, with the same PAW files. A threshold shift is the vacuum step of a blank, which is the same stack with a layer of HfO₂, less this stack's. The learned potential is poor for open 4f shells, so it melted Y in place of Dy, and only the DFT relaxation tells the two apart. There Dy is trivalent, with its 4f electrons held in the core, so their levels are left out of the gap.", "check_against_measurements": "This method missed its check: for six elements, differences between mean shifts were 0.32 V off, where 0.25 was allowed and predicting no change gives 0.44. That supports a large change's direction, and not its size. The other quantities are unchecked. Measured with Dy alone, in other stacks: about −0.25 V from a 1 nm cap, of which an unknown share reached the interface (Van Elshocht et al., Journal of Vacuum Science and Technology B 27, 209, 2009). No measured shift was compared for Pa.", "limits": "There is no silicon channel, gate metal or fixed charge, and the layer was put at the interface by hand. The potentials have no explicit long-range electrostatics. PET-MAD's energies favour large dipoles more than r²SCAN's do, so it probably exaggerates differences between layers. The slab's free faces can set its gap. The melt's height is fixed by an assumed volume for each oxide, which the added thickness mostly repeats.", "note": "This is one small glass. Its step scatters from glass to glass by 0.6 to 1.2 V, depending on the layer, so only the mean of many is a prediction. A state's shares are as our DFT code divides it among the atoms, and another division would give other shares.", "caution": "Some of these results are doubtful; see the notes after them.", "zero_of_the_shifts": "The blank only adds HfO₂ to HfO₂, which should shift nothing, yet its vacuum step lies 0.26 ± 0.05 V from that of the stack with no layer, for an unknown cause. So the zero of these shifts is unsure by about that much, and those from the blank were mostly more negative than the measured ones. This layer's mean shift is negative from the blank and positive from the stack with no layer, so the calculation doesn't show which way it moves a threshold.", "threshold_shift_of_all_cells_V": {"mean": -0.192, "standard_error": 0.068, "cells": 128, "mean_from_the_stack_with_no_layer": 0.073}, "r2SCAN": {"vacuum_step_hafnia_less_silica_eV": -1.669, "slab_gap_eV": 2.769, "highest_filled_state_shares": {"O": 0.95, "Si": 0.04, "Hf": 0.0, "Dy": 0.01, "Pa": 0.0}, "lowest_empty_state_shares": {"O": 0.15, "Si": 0.0, "Hf": 0.02, "Dy": 0.0, "Pa": 0.83}, "threshold_shift_V": -0.16, "largest_force_left_eV_per_angstrom": 0.049, "dopants": {"Dy": {"effective_coordination_number": 4.91, "oxygen_bond_angstrom": 2.256, "share_of_its_oxygens_on_Si": 0.65, "share_of_its_oxygens_on_Hf": 0.29}, "Pa": {"effective_coordination_number": 5.06, "oxygen_bond_angstrom": 2.166, "share_of_its_oxygens_on_Si": 0.14, "share_of_its_oxygens_on_Hf": 0.82}}, "Si_O_Si_bridges": 41, "oxygens_on_one_Si": 14, "O_O_bonds": 0}, "structure_from_the_learned_potentials": {"cell_angstrom": [10.5, 10.5, 29.0], "elements": "O O Si O O Si O O O O Si Si O Si O O Si Si Si O Si O O O Si Si O O O O Si Si O O O O Si O O O O O Si O Si Si O Si O O O O Si O O O O O O O O Si O Si Si Si O O Si O O O O O Hf O O O O O O Hf Hf Hf Hf O Hf Hf O O O O O O O Hf O Hf O O O O O O Hf O Hf Hf O O Hf O Hf O O O O O Hf Hf Hf O O Hf O O O Hf O O O Hf Hf O O Hf O O O O Hf Hf O O O O O O O O O Dy Pa Dy O Pa O O Pa O Dy O O O O Dy O Pa", "tags": "100111001101111001110010100101000110100000010100001100010110011111110101211221212111122111112222212112211222112221221111111122221112212212112222111111111111111111111111", "positions_angstrom": [[10.408, 5.883, 12.461], [4.109, 6.675, 7.209], [1.584, 4.051, 7.733], [7.491, 1.657, 11.186], [5.824, 6.448, 11.317], [0.096, 7.078, 11.388], [2.352, 7.379, 5.456], [8.678, 5.124, 7.35], [3.516, 2.094, 9.886], [6.015, 2.202, 8.978], [1.629, 8.667, 6.177], [6.549, 7.126, 12.615], [5.225, 0.655, 13.248], [1.632, 8.438, 9.417], [7.122, 2.189, 14.519], [1.655, 8.47, 7.803], [7.398, 9.168, 8.266], [0.404, 9.878, 11.438], [8.315, 8.849, 11.022], [2.026, 2.399, 16.701], [3.836, 0.393, 6.034], [2.869, 3.189, 7.265], [0.602, 8.41, 12.278], [0.127, 3.354, 7.568], [2.203, 0.817, 16.295], [7.943, 5.652, 5.986], [7.91, 9.407, 5.166], [0.478, 9.584, 9.864], [6.96, 10.434, 7.345], [1.025, 7.011, 10.075], [5.672, 6.67, 7.629], [6.789, 10.482, 5.725], [5.194, 10.15, 5.484], [2.899, 8.821, 10.271], [9.272, 9.978, 11.786], [5.534, 3.272, 6.391], [8.703, 2.61, 14.527], [0.074, 8.82, 5.689], [6.182, 8.06, 8.325], [6.534, 6.389, 6.298], [7.602, 4.289, 5.113], [2.514, 9.981, 5.782], [3.943, 3.288, 6.035], [5.039, 0.035, 10.071], [9.007, 8.393, 5.891], [7.174, 2.709, 10.048], [3.984, 0.674, 7.64], [2.973, 6.073, 6.203], [8.116, 2.613, 7.016], [3.692, 1.853, 5.28], [9.099, 4.029, 13.782], [1.79, 4.137, 9.339], [9.042, 3.619, 7.864], [3.614, 4.779, 5.381], [7.008, 1.477, 5.08], [1.361, 0.423, 12.161], [8.846, 6.849, 5.339], [9.556, 6.373, 15.033], [8.579, 3.261, 9.368], [8.65, 8.45, 7.49], [5.913, 5.393, 8.597], [4.686, 1.218, 9.067], [7.876, 6.29, 13.064], [9.243, 5.62, 13.607], [2.889, 3.54, 10.378], [5.584, 5.184, 10.249], [10.153, 8.589, 16.284], [4.061, 4.687, 10.433], [7.038, 2.917, 5.85], [7.851, 9.604, 9.715], [1.665, 5.462, 6.954], [6.596, 4.06, 10.766], [0.377, 6.049, 23.913], [1.061, 7.568, 18.133], [0.757, 6.528, 16.324], [8.017, 7.79, 21.905], [5.296, 0.795, 22.1], [4.048, 6.02, 16.223], [8.061, 2.539, 23.859], [1.575, 5.018, 15.176], [0.371, 2.549, 23.918], [5.284, 9.585, 18.57], [2.502, 7.824, 19.672], [10.39, 9.298, 18.29], [5.046, 6.076, 18.097], [0.37, 9.552, 23.92], [6.769, 4.29, 23.486], [7.811, 7.903, 19.852], [8.512, 8.3, 18.016], [5.797, 9.023, 16.488], [3.752, 4.276, 18.177], [1.859, 7.833, 15.285], [8.017, 4.288, 21.901], [8.061, 9.535, 23.865], [5.296, 4.295, 22.096], [1.519, 7.8, 23.491], [0.046, 0.797, 22.102], [2.569, 0.689, 19.783], [2.767, 7.806, 21.904], [9.21, 2.542, 20.221], [9.497, 1.507, 13.629], [8.017, 0.787, 21.906], [5.296, 7.798, 22.098], [9.369, 0.706, 18.201], [5.233, 2.532, 18.602], [0.044, 7.8, 22.104], [4.181, 2.546, 22.386], [6.767, 7.79, 23.489], [1.242, 4.78, 17.682], [9.1, 7.47, 10.834], [1.517, 0.8, 23.494], [8.066, 6.034, 23.86], [9.432, 2.544, 22.388], [6.197, 4.563, 18.789], [5.62, 2.543, 23.913], [2.812, 9.551, 23.864], [3.884, 6.14, 20.014], [3.858, 2.562, 20.235], [3.068, 4.147, 16.164], [4.938, 1.761, 14.909], [7.92, 4.196, 19.797], [1.316, 2.327, 19.5], [3.904, 9.483, 20.232], [7.883, 0.806, 19.712], [2.768, 4.298, 21.9], [2.817, 6.05, 23.855], [2.815, 2.553, 23.862], [9.434, 6.044, 22.387], [8.672, 6.069, 20.233], [1.329, 6.147, 20.252], [6.469, 0.827, 18.167], [9.43, 9.547, 22.391], [6.766, 0.79, 23.491], [3.989, 0.778, 18.413], [5.624, 6.044, 23.91], [4.184, 6.047, 22.382], [6.707, 2.471, 20.027], [0.046, 4.295, 22.102], [8.292, 9.376, 14.543], [6.033, 7.552, 19.038], [1.522, 4.297, 23.489], [4.18, 9.547, 22.389], [5.619, 9.543, 23.917], [2.767, 0.804, 21.907], [5.021, 2.899, 16.56], [6.67, 9.687, 20.07], [1.299, 0.656, 14.953], [3.764, 8.063, 17.976], [7.056, 8.63, 12.033], [9.229, 9.474, 20.19], [3.4, 2.904, 14.444], [7.408, 0.545, 12.921], [10.359, 2.647, 17.859], [3.732, 10.218, 11.691], [9.46, 2.658, 15.944], [2.223, 4.456, 19.718], [6.752, 6.393, 16.735], [1.475, 0.091, 17.55], [7.675, 7.914, 15.899], [9.042, 4.149, 18.152], [0.082, 9.455, 14.434], [3.61, 8.871, 13.542], [1.347, 9.541, 19.842], [2.166, 3.267, 11.781], [5.85, 7.44, 14.039], [1.273, 2.455, 13.46], [3.701, 0.341, 15.804], [3.979, 8.211, 15.346]]}, "structure_after_r2SCAN": {"cell_angstrom": [10.5, 10.5, 29.0], "elements": "O O Si O O Si O O O O Si Si O Si O O Si Si Si O Si O O O Si Si O O O O Si Si O O O O Si O O O O O Si O Si Si O Si O O O O Si O O O O O O O O Si O Si Si Si O O Si O O O O O Hf O O O O O O Hf Hf Hf Hf O Hf Hf O O O O O O O Hf O Hf O O O O O O Hf O Hf Hf O O Hf O Hf O O O O O Hf Hf Hf O O Hf O O O Hf O O O Hf Hf O O Hf O O O O Hf Hf O O O O O O O O O Dy Pa Dy O Pa O O Pa O Dy O O O O Dy O Pa", "tags": "100111001101111001110010100101000110100000010100001100010110011111110101211221212111122111112222212112211222112221221111111122221112212212112222111111111111111111111111", "positions_angstrom": [[10.371, 5.884, 12.364], [4.109, 6.675, 7.209], [1.584, 4.051, 7.733], [7.516, 1.633, 11.114], [5.759, 6.432, 11.256], [0.09, 7.083, 11.306], [2.352, 7.379, 5.456], [8.678, 5.124, 7.35], [3.516, 2.028, 9.896], [6.006, 2.238, 8.955], [1.629, 8.667, 6.177], [6.492, 7.129, 12.517], [5.173, 0.728, 13.107], [1.617, 8.463, 9.398], [7.059, 2.226, 14.379], [1.655, 8.47, 7.803], [7.398, 9.168, 8.266], [0.364, 9.898, 11.349], [8.308, 8.836, 10.973], [1.94, 2.506, 16.493], [3.836, 0.393, 6.034], [2.869, 3.189, 7.265], [0.591, 8.42, 12.188], [0.127, 3.354, 7.568], [2.144, 0.923, 16.117], [7.943, 5.652, 5.986], [7.91, 9.407, 5.166], [0.418, 9.579, 9.785], [6.96, 10.434, 7.345], [1.043, 7.012, 10.017], [5.672, 6.67, 7.629], [6.789, 10.482, 5.725], [5.194, 10.15, 5.484], [2.849, 8.91, 10.263], [9.249, 9.947, 11.764], [5.534, 3.272, 6.391], [8.636, 2.62, 14.376], [0.074, 8.82, 5.689], [6.182, 8.06, 8.325], [6.534, 6.389, 6.298], [7.602, 4.289, 5.113], [2.514, 9.981, 5.782], [3.943, 3.288, 6.035], [5.09, 0.025, 10.027], [9.007, 8.393, 5.891], [7.179, 2.718, 10.025], [3.984, 0.674, 7.64], [2.973, 6.073, 6.203], [8.116, 2.613, 7.016], [3.692, 1.853, 5.28], [9.085, 4.028, 13.629], [1.796, 4.124, 9.33], [9.042, 3.619, 7.864], [3.614, 4.779, 5.381], [7.008, 1.477, 5.08], [1.271, 0.476, 12.075], [8.846, 6.849, 5.339], [9.504, 6.396, 14.901], [8.582, 3.288, 9.366], [8.65, 8.45, 7.49], [5.913, 5.393, 8.597], [4.718, 1.212, 9.038], [7.804, 6.284, 13.0], [9.2, 5.627, 13.488], [2.886, 3.494, 10.351], [5.573, 5.148, 10.221], [10.062, 8.621, 16.095], [4.069, 4.614, 10.406], [7.038, 2.917, 5.85], [7.866, 9.637, 9.692], [1.665, 5.462, 6.954], [6.6, 4.052, 10.771], [0.327, 6.19, 23.658], [1.01, 7.698, 17.923], [0.718, 6.616, 16.131], [7.967, 7.931, 21.649], [5.246, 0.936, 21.844], [3.92, 6.139, 15.994], [8.011, 2.68, 23.603], [1.477, 5.081, 14.955], [0.321, 2.69, 23.663], [5.214, 9.712, 18.302], [2.449, 7.957, 19.434], [10.321, 9.415, 18.095], [5.014, 6.194, 17.824], [0.32, 9.693, 23.664], [6.719, 4.431, 23.23], [7.715, 8.031, 19.62], [8.419, 8.457, 17.804], [5.768, 9.132, 16.238], [3.736, 4.391, 17.928], [1.791, 7.936, 15.083], [7.967, 4.429, 21.645], [8.011, 9.676, 23.609], [5.246, 4.436, 21.84], [1.469, 7.941, 23.235], [-0.004, 0.938, 21.847], [2.493, 0.823, 19.54], [2.717, 7.947, 21.648], [9.171, 2.678, 19.916], [9.412, 1.495, 13.503], [7.967, 0.928, 21.651], [5.246, 7.939, 21.842], [9.301, 0.807, 17.975], [5.184, 2.67, 18.367], [-0.006, 7.941, 21.848], [4.131, 2.686, 22.13], [6.717, 7.931, 23.233], [1.222, 4.867, 17.482], [9.09, 7.462, 10.756], [1.467, 0.941, 23.238], [8.016, 6.175, 23.604], [9.382, 2.685, 22.132], [6.154, 4.701, 18.562], [5.57, 2.684, 23.658], [2.762, 9.692, 23.608], [3.84, 6.27, 19.752], [3.813, 2.72, 19.994], [2.985, 4.239, 15.933], [4.87, 1.838, 14.74], [7.878, 4.342, 19.526], [1.285, 2.497, 19.278], [3.84, 9.621, 19.973], [7.806, 0.922, 19.458], [2.718, 4.439, 21.644], [2.768, 6.191, 23.599], [2.765, 2.694, 23.606], [9.384, 6.185, 22.131], [8.613, 6.209, 19.971], [1.311, 6.266, 20.008], [6.403, 0.956, 17.909], [9.38, 9.688, 22.135], [6.716, 0.931, 23.235], [3.918, 0.93, 18.18], [5.574, 6.184, 23.654], [4.134, 6.188, 22.126], [6.664, 2.604, 19.775], [-0.004, 4.436, 21.846], [8.249, 9.398, 14.36], [5.954, 7.683, 18.794], [1.472, 4.438, 23.233], [4.13, 9.688, 22.133], [5.569, 9.684, 23.661], [2.717, 0.945, 21.651], [4.992, 3.034, 16.333], [6.59, 9.821, 19.819], [1.24, 0.717, 14.789], [3.7, 8.211, 17.7], [7.027, 8.608, 11.941], [9.158, 9.591, 19.955], [3.31, 2.95, 14.278], [7.345, 0.518, 12.838], [10.292, 2.736, 17.685], [3.65, 10.416, 11.578], [9.424, 2.672, 15.776], [2.252, 4.594, 19.481], [6.656, 6.47, 16.5], [1.389, 0.238, 17.385], [7.655, 7.99, 15.732], [8.995, 4.287, 17.877], [0.051, 9.515, 14.252], [3.539, 9.008, 13.365], [1.283, 9.662, 19.636], [2.144, 3.226, 11.734], [5.753, 7.474, 13.91], [1.118, 2.531, 13.377], [3.633, 0.417, 15.642], [3.93, 8.292, 15.12]]}, "notes_on_the_results": {"known_limit": "Where our DFT code holds a lanthanide's 4f shell in the core, it uses pslibrary's PAW files with an added f projector. That projector was set by agreement with VASP, so a repeat in VASP isn't wholly independent. "}, "run_times": ["melt and quench of 2 cells with the learned potential PET-MAD, 64 runs (168 atoms): 2,068 to 5,717 s each on 4 vCPUs (AMD EPYC, Intel Xeon).", "r²SCAN relaxation in our DFT code, 128 runs (168 atoms): 324 to 1,745 s each on 16 vCPUs (AMD EPYC, Intel Xeon).", "HSE06 single point in our DFT code, 4 runs (168 atoms): 558 to 1,203 s each on 16 vCPUs (AMD EPYC, Intel Xeon)."]}